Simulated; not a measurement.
{"formula": "BaSr2Cu", "space_group": "Cmcm", "property": "electric field gradients and quadrupole couplings", "method": {"name": "r²SCAN+rVV10", "program": "dft", "known_error": "In our tests on 74 crystals, 83 quadrupole couplings of various elements lay typically 10% from the measured ones, and within 25% four times in five, though small ones can be far off."}, "notes": ["The gradients are for atoms at rest. Vzz is the tensor's principal value of largest size. A coupling is the size of eQVzz/h, for the isotope's tabulated quadrupole moment Q (Stone, IAEA, INDC(NDS)-0833, 2021)."], "caution": "Some of these results are doubtful; see the notes after them.", "structure": {"cell": {"a": 4.273, "b": 14.445, "c": 11.091}, "sites": [["Ba", "4c", 0, 0.0924, 0.25], ["Sr", "8f", 0, 0.3558, 0.0738], ["Cu", "4c", 0, 0.7579, 0.25]], "relaxed_in": "r²SCAN+rVV10", "starting_structure": "a calculated one from the Alexandria database"}, "values": {"sites": {"Ba": {"Vzz_1e21_V_per_m2": -5.81, "asymmetry": 0.07, "isotope": "137Ba", "quadrupole_coupling_size_MHz": 33.2, "highest_NQR_line_MHz": 16.6}, "Sr": {"Vzz_1e21_V_per_m2": 1.12, "asymmetry": 0.97, "isotope": "87Sr", "quadrupole_coupling_size_MHz": 8.24, "highest_NQR_line_MHz": 1.26}, "Cu": {"Vzz_1e21_V_per_m2": -3.65, "asymmetry": 0.71, "Vzz_axis": "along c", "isotope": "63Cu", "quadrupole_coupling_size_MHz": 19.4, "highest_NQR_line_MHz": 10.5}}}, "ground_state": {"method": "r²SCAN+rVV10", "program": "dft", "energy_above_hull_meV_per_atom": 90, "magnetic_order": "none"}, "notes_on_the_results": {"notes": ["By Löwdin's projections, Cu's d orbitals hold 9.78 electrons, and dxy + dx²−y² − (dxz + dyz)/2 − dz² is −0.01, with z along the axis of Vzz. These counts move charge from anions to cations, so they compare only between sites with like neighbours, and to about 0.03 electron. A positive imbalance makes Vzz more positive, but uneven p orbitals, which aren't counted, often outweigh it.", "At Ba and Sr, a coarser mesh of k-points may change the gradient by up to a quarter, or by 0.04 × 10²¹ V/m² where it is small.", "Where the asymmetry is near 1, Vzz's sign and axis say little."]}, "run_times": {"this_property": ["r²SCAN+rVV10 single point with electric field gradients, 2 runs (8 atoms): 17 s (600 k-points) and 36 s (1,176 k-points) on 16 vCPUs.", "r²SCAN+rVV10 single point (8 atoms, 288 k-points): 15 s on 16 vCPUs (AMD EPYC).", "Together these used 18 vCPU-minutes."]}}